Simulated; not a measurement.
{"formula": "Sr6Sn2NF", "space_group": "Fm-3m", "property": "refractive index and optical absorption", "method": {"name": "r²SCAN with spin–orbit coupling, by independent particles, with the shift that would give HSE06's gap without the coupling, and without excitons, local fields or phonons", "program": "dft"}, "notes": ["Optical spectrum by independent particles, in the DFT code with r²SCAN and spin–orbit coupling, on the structure that r²SCAN+rVV10 relaxed, without excitons, local fields or phonons. Each transition is smeared by 0.1 eV, which limits how well an onset is placed.", "The remaining notes are on the crystal's structure and ground state.", "The ground state's two gaps alone don't show whether spin–orbit coupling has inverted the bands.", "With spin–orbit coupling a gap in r²SCAN+rVV10 is usually too narrow, unless the bands are inverted, so it needn't be nearer the real one than the gap without."], "caution": "Some of these results are doubtful; see the notes after them.", "values": {"refractive_index_at_589_nm": null, "onset_of_direct_absorption_at_1_per_μm_eV": null}, "structure": {"cell": {"a": 10.383}, "sites": [["Sr", "24e", 0.2422, 0, 0], ["Sn", "8c", 0.25, 0.25, 0.25], ["N", "4a", 0, 0, 0], ["F", "4b", 0.5, 0.5, 0.5]], "relaxed_in": "r²SCAN+rVV10", "starting_structure": "a calculated one from the Materials Project"}, "ground_state": {"method": "r²SCAN+rVV10", "program": "dft", "energy_above_hull_meV_per_atom": 0, "magnetic_order": "none"}, "notes_on_the_results": {"notes": ["Since the unshifted direct gap with the coupling is so narrow, none of the figures in these notes is given as a value.", "Every transition is moved up by 0.13 eV, which without the coupling would make the least direct gap 0.32 eV, as in HSE06. The coupling narrows r²SCAN's least direct gap by 0.11 eV, to 0.08 eV, which the shift makes 0.21 eV. It narrows r²SCAN's band gap by 0.11 eV, and the same change turns the 0.32 eV in HSE06 into 0.21 eV.", "Averaged over polarisations, absorption reaches 1 per μm (10⁴ cm⁻¹) at 0.21 eV, which is at the band gap of 0.21 eV, and 10 per μm at 1.07 eV. At 589 nm (2.10 eV) it is 28 per μm.", "Up to 7 eV, the mean ε₂ has peaks of 12 at 3.4 eV and 9.0 at 4.5 eV.", "With the ions held, the mean permittivity is 21.46 in the static limit, for a long-wave index of 4.63. At 589 nm the refractive index is 3.30. That photon's energy lies above the direct gap, so the index there is the real part of a complex one, and can change fast with the wavelength. The index doesn't rise from 656 nm to 486, where it is 3.34 and 3.28, so it has no Abbe number.", "Sunlight (AM1.5G) offers 69.0 mA/cm² above the band gap of 0.21 eV, of which a film 500 nm thick on a mirror, with no reflection at its front, absorbs 68.8. With only the radiative loss of a perfect absorber with that gap, the film's efficiency would be 1.7%.", "Without the coupling, by the same functional and shift, absorption would reach 1 per μm at 0.32 eV, which is at its band gap of 0.32 eV; at 589 nm the absorption would be 28 per μm and the index 3.31; the film's efficiency would be 5.9%.", "The shift exceeds the unshifted direct gap with the coupling, so the strength of the absorption near the edge is uncertain. With the coupling the unshifted direct gap is under 0.15 eV. In this sum one k-point at so narrow a gap stands for its whole cell of the mesh, or is missed, so the absorption near the edge and the permittivity can be out several times over.", "The remaining notes are on the crystal's structure and ground state.", "In r²SCAN+rVV10, a gap as narrow as this crystal's is often half the real one, or less."], "on_the_method": {"known_error": "Our tests don't cover a spectrum that fails its checks."}}, "run_times": {"this_property": ["r²SCAN single point, 2 runs (10 atoms): 6 s (3×3×3 k-mesh) and 6 s (5×5×5 k-mesh) on 4 vCPUs (AMD EPYC).", "r²SCAN single point with band energies, 4 runs (10 atoms, 5×5×5 k-mesh): from 7 s (bands at 2 k-points) to 15 s (bands at 32 k-points) on 4 vCPUs (AMD EPYC), summing to 37 s.", "HSE06 single point (10 atoms, 4×4×4 k-mesh): 11 s on 16 vCPUs (AMD EPYC).", "HSE06 single point with band energies, 3 runs (10 atoms, 4×4×4 k-mesh, bands at 2 k-points): 17 to 23 s each on 16 vCPUs, summing to 59 s.", "r²SCAN+SOC single point with band energies (10 atoms, 4×4×4 k-mesh, with a search for the band edges over many further k-points): 11 s on 16 vCPUs (AMD EPYC).", "r²SCAN+SOC ground state and band symmetries (10 atoms, 4×4×4 k-mesh): 33 s on 16 vCPUs (AMD EPYC).", "r²SCAN+SOC single point with independent-particle optics (10 atoms, 5×5×5 k-mesh, 25×25×25 k-mesh for the optics, 162 empty bands): 26 min on 32 vCPUs (AMD EPYC).", "r²SCAN single point with independent-particle optics (10 atoms, 5×5×5 k-mesh, 25×25×25 k-mesh for the optics, 81 empty bands): 2.8 min on 16 vCPUs (AMD EPYC).", "r²SCAN single point with independent-particle optics (10 atoms, 5×5×5 k-mesh, 81 empty bands): 4.7 min on 4 vCPUs (AMD EPYC).", "Together these used 15 vCPU-hours."]}}